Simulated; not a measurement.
{"formula": "PrGdCu2O2Se2", "space_group": "P4mm", "property": "relaxed structure and formation energy", "method": {"name": "r²SCAN", "program": "our DFT code", "known_error": "On compounds of trivalent lanthanides with 4f in the core in our tests, it missed measured volumes by 1.5% and five formation enthalpies by 0.1 eV per atom on average. Its competing phases and elements may have used any of our builds. Put on one zero, their energies agreed within 0.13 meV per atom in nine of ten, but about one magnetic run in fifty ended in another state."}, "notes": ["A learned potential took the relaxation's first steps, and DFT finished it. No distortion of lower symmetry was looked for, except any that an order of spins or orbitals brings, so the crystal may be unstable against one.", "The hull is built from a list of measured and predicted phases of these elements, in the same method. Most of those were relaxed by a learned potential and then loosely by DFT, which in a few left the potential's cell as it was.", "A label such as Se1 counts that element's sites, in the structure's order.", "Our list of phases has no other structure of this formula, so none was compared.", "Pr is calculated as trivalent, with its 4f electrons held in the core, so their moment and levels are left out. Its PAW file is pslibrary's, regenerated with an added f projector that was set by agreement with VASP.", "Its gap is called direct or indirect in the zone of the magnetic cell, which is twice as large as the crystal's primitive cell and folds its bands.", "The gap in r²SCAN is typically 20 to 30% too narrow, by our tests.", "r²SCAN can choose the wrong magnetic order, or give one to a crystal that really has none."], "structure": {"cell": {"a": 3.97, "c": 8.774}, "sites": [["Pr", "1a", 0, 0, 0], ["Gd", "1b", 0.5, 0.5, 0.2712], ["Cu", "2c", 0.5, 0, 0.6347], ["O", "2c", 0.5, 0, 0.1449], ["Se", "1a", 0, 0, 0.4634], ["Se", "1b", 0.5, 0.5, 0.8112]], "relaxed_in": "r²SCAN", "before_relaxation": {"source": "a calculated one from the Open Quantum Materials Database", "space_group": "P4mm", "cell": {"a": 3.961, "c": 8.771}, "sites": [["Pr", "1a", 0, 0, 0], ["Gd", "1b", 0.5, 0.5, 0.2707], ["Cu", "2c", 0.5, 0, 0.6357], ["O", "2c", 0.5, 0, 0.1446], ["Se", "1a", 0, 0, 0.4613], ["Se", "1b", 0.5, 0.5, 0.813]]}}, "values": {"formation_energy_eV_per_atom": -2.126, "energy_above_hull_meV_per_atom": 3, "band_gap_eV": 1.79, "gap_is_direct": true, "least_direct_gap_eV": 1.79, "density_g_per_cm3": 7.39, "volume_Å3_per_atom": 17.28, "magnetic_order_without_the_4f_moments_of_Pr": "antiferromagnetic", "kind_of_order_is_decided_in_this_method": true, "net_moment_without_the_4f_moments_of_Pr_μB_per_formula_unit": 0.0, "dimensions_of_bonding": 3, "is_polar": true, "nearest_neighbours_Å": {"Gd–O": 2.27, "Pr–O": 2.36, "Cu–Se": 2.49}, "neighbours": {"Pr": "4 O at 2.36 Å and 4 Se at 3.26 Å [PrO₄Se₄ square antiprism; 1 more Se at 4.07 Å]", "Gd": "4 O at 2.27 Å and 4 Se at 3.27 Å [1 more Se at 4.04 Å]", "Cu": "4 Se (2 at 2.49 and 2 at 2.52 Å) and 4 Cu at 2.81 Å [CuSe₄ tetrahedron, angles 104 to 112°]", "O": "2 Gd at 2.27 Å and 2 Pr at 2.36 Å", "Se1": "4 Cu at 2.49 Å and 4 Gd at 3.27 Å", "Se2": "4 Cu at 2.52 Å and 4 Pr at 3.26 Å"}, "shortest_distances_of_other_pairs_Å": {"Pr–Gd": 3.68, "Gd–Cu": 3.76, "Pr–Cu": 3.77, "Pr–Pr": 3.97, "Gd–Gd": 3.97}, "lowest_mixture_of_other_formulas": [{"formula": "PrCuOSe", "space_group": "P4/nmm", "share_of_atoms": 0.5, "formation_energy_eV_per_atom": -2.111, "structure_is_by_analogy": true}, {"formula": "GdCuOSe", "space_group": "P4/nmm", "share_of_atoms": 0.5, "formation_energy_eV_per_atom": -2.147, "structure_is_from": "the Materials Project"}], "energy_above_that_mixture_meV_per_atom": 3}, "notes_on_the_results": {"notes": ["Through its 4 O and 4 Se, Pr shares faces with 4 Pr, edges with 4 Gd and 4 Cu, and corners with 4 Pr and 8 Cu. Through its 4 O and 4 Se, Gd shares faces with 4 Gd, edges with 4 Pr and 4 Cu, and corners with 4 Gd and 8 Cu. Through its 4 Se, Cu shares edges with 2 Pr, 2 Gd and 4 Cu, and corners with 4 Pr, 4 Gd and 4 Cu (Cu–Se–Cu 104 to 106°).", "The formation energy is relative to double hcp Pr, ferromagnetic hcp Gd, fcc Cu, O₂ molecules and trigonal Se.", "Holding 4f in the core leaves false steps in formation energy from one lanthanide to the next. In our tests against measurement, and relative to La₂O₃, the sesquioxides in plain r²SCAN are bound too weakly by 0.4 eV for each Pr, 0.25 for Nd and 0.1 for Sm, and too strongly by up to 0.1 for Tb to Er and 0.2 for Tm. Gd's and Lu's, with 4f in the valence, are 0.15 and 0.2 too weak on that scale. The steps are smaller in alloys. The energy above the hull mostly cancels these steps. r²SCAN binds monovalent Cu in oxides too weakly against divalent Cu and the metal, by about 0.1 eV for each Cu atom in our test against measurement. So it makes Cu₂O unstable against CuO and Cu, though the real one is stable. A frozen 4f shell overstates the lanthanides' contraction. In our r²SCAN tests against measured cells, insulators' volumes were typically 2% too large with Pr or Nd and 1 to 2% too small with Dy to Tm, against 0.5% too large with Y, La or Lu. Pr's filled 4f level can really lie above the anions' bands, and narrow the gap greatly. Pr₂O₃'s measured optical gap is 3.9 eV (quoted by Boust et al., arXiv:2110.00400), while in our test HSE06 gave 5.3 with Pr's 4f shell frozen."]}, "run_times": {"relaxation_and_ground_state": ["The learned potential PET-OMat, first guess at the structure, which DFT may not use (8 atoms): 8 s on 4 vCPUs (AMD EPYC).", "Our DFT code, r²SCAN single point, 10 runs (spin-polarised): from 12 s (8 atoms, 64 k-points, light settings) to 67 s (16 atoms, 150 k-points) on 4 vCPUs (Intel Xeon), summing to 5.0 min.", "Our DFT code, r²SCAN relaxation (8 atoms, 64 k-points, spin-polarised, 6 steps): 26 s on 4 vCPUs (Intel Xeon).", "Our DFT code, r²SCAN single point with band energies, 2 runs (16 atoms, 150 k-points, spin-polarised): 23 s (bands at 3 k-points) and 32 s (bands at 43 k-points) on 16 vCPUs (Intel Xeon).", "Together these used 37 vCPU-minutes."]}}